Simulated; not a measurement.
{"formula": "La4YTe5", "space_group": "I4/mmm", "property": "plasma frequency and Fermi velocity", "method": {"name": "r²SCAN+rVV10", "program": "The DFT code and BoltzTraP2 26.3.1", "known_error": "In our tests on 28 metals, its plasma frequencies missed the measured ones by 13% in the median and were mostly too high, most of all in the magnets Fe and FeSn, at 1.7 and 2.6 times the measured."}, "notes": ["BoltzTraP2 interpolated the bands from 456 irreducible k-points. The sums over the Fermi surface are at 300 K, without spin–orbit coupling. The plasma frequency is Drude's, unscreened. All electrons are taken to have one mean free path λ, which isn't calculated. Correlations that make electrons heavier are left out.", "The remaining notes are on the crystal's structure and ground state.", "Another structure of this formula, one from Alexandria in space group I4/m, lies 6 meV per atom below the crystal."], "structure": {"cell": {"a": 4.527, "c": 32.003}, "sites": [["La", "4e", 0, 0, 0.1964], ["La", "4e", 0, 0, 0.3989], ["Y", "2a", 0, 0, 0], ["Te", "2b", 0, 0, 0.5], ["Te", "4e", 0, 0, 0.0954], ["Te", "4e", 0, 0, 0.2979]], "relaxed_in": "r²SCAN+rVV10", "starting_structure": "a calculated one from the Alexandria database"}, "values": {"plasma_frequency_eV": 4.31, "rms_fermi_velocity_1e5_m_per_s": 5.85, "resistivity_times_mean_free_path_1e-16_ohm_m2": 16.6, "lowest_plasma_frequency_eV": 3.63, "highest_plasma_frequency_eV": 4.61, "resistivity_times_mean_free_path_along_best_axis_1e-16_ohm_m2": 14.7, "resistivity_times_mean_free_path_along_worst_axis_1e-16_ohm_m2": 22.4}, "ground_state": {"method": "r²SCAN+rVV10", "program": "dft", "energy_above_hull_meV_per_atom": 20, "magnetic_order": "none"}, "notes_on_the_results": {"notes": ["The plasma frequency is 4.61 eV in the ab plane and 3.63 along c, with a root mean square of 4.31. On their own k-mesh, these sums have 0.68 states per eV and atom at the Fermi level.", "The resistivity times λ is 14.7 × 10⁻¹⁶ Ω m² in the ab plane and 22.4 along c, with a harmonic mean of 16.6."]}, "run_times": {"this_property": ["r²SCAN+rVV10 single point with band energies, 7 runs (10 atoms, 144 k-points): from 8 s (bands at 30 k-points) to 40 s (bands at 320 k-points) on 16 vCPUs, summing to 3.0 min.", "BoltzTraP2, band interpolation and Boltzmann transport, 4 runs (10 atoms): from 5 s (10 bands, 456 irreducible k-points) to 7 s (10 bands, 157 irreducible k-points) on 4 vCPUs (AMD EPYC), summing to 24 s.", "Together these used 50 vCPU-minutes."]}}